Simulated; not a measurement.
{"material": "amorphous SiO₂/largely crystalline HfO₂ with an oxide layer of Tm", "family": "dipole layers between amorphous silica and largely crystalline hafnia", "design": {"dopant": "Tm", "codopant": null, "share": 50}, "added_cations_1e14_per_cm2": {"Tm": 7.26}, "method": "Learned potentials made this structure. NEP89 quenched the two films, and PET-MAD relaxed them, and then, with every mass set to 25 u, melted the middle of the stack at 5000 K, held it at 3200 K for 4.5 ps, cooled it to 1400 K in 9 ps and then to 100 K, and relaxed it. r²SCAN in our DFT code at 500 eV (PAW, Γ point, dipole correction) then relaxed it for up to 12 steps, towards 0.12 eV/Å. Atoms tagged 0 stayed where the potentials put them, and those tagged 2 moved as one body. The undoped stacks' and crystalline oxides' values were calculated beforehand in our DFT code, with the same PAW files. A threshold shift is the vacuum step of a blank, which is the same stack with a layer of HfO₂, less this stack's. The learned potential is poor for open 4f shells, so it melted Lu in place of Tm, and only the DFT relaxation tells the two apart. There Tm is trivalent, with its 4f electrons held in the core, so their levels are left out of the gap.", "check_against_measurements": "This method missed its check: for six elements, differences between mean shifts were 0.32 V off, where 0.25 was allowed and predicting no change gives 0.44. That supports a large change's direction, and not its size. The other quantities are unchecked. No measured shift was compared for Tm.", "limits": "There is no silicon channel, gate metal or fixed charge, and the layer was put at the interface by hand. The potentials have no explicit long-range electrostatics. PET-MAD's energies favour large dipoles more than r²SCAN's do, so it probably exaggerates differences between layers. The slab's free faces can set its gap. The melt's height is fixed by an assumed volume for each oxide, which the added thickness mostly repeats.", "note": "This is one small glass. Its step scatters from glass to glass by 0.6 to 1.2 V, depending on the layer, so only the mean of many is a prediction. A state's shares are as our DFT code divides it among the atoms, and another division would give other shares.", "caution": "Some of these results are doubtful; see the notes after them.", "zero_of_the_shifts": "The blank only adds HfO₂ to HfO₂, which should shift nothing, yet its vacuum step lies 0.26 ± 0.05 V from that of the stack with no layer, for an unknown cause. So the zero of these shifts is unsure by about that much, and those from the blank were mostly more negative than the measured ones.", "threshold_shift_of_all_cells_V": {"mean": -0.266, "standard_error": 0.083, "cells": 126, "mean_from_the_stack_with_no_layer": -0.01}, "r2SCAN": {"vacuum_step_hafnia_less_silica_eV": -0.761, "slab_gap_eV": 3.896, "highest_filled_state_shares": {"O": 0.96, "Si": 0.0, "Hf": 0.04, "Tm": 0.0}, "lowest_empty_state_shares": {"O": 0.39, "Si": 0.0, "Hf": 0.59, "Tm": 0.01}, "threshold_shift_V": -0.929, "largest_force_left_eV_per_angstrom": 0.096, "dopants": {"Tm": {"effective_coordination_number": 5.4, "oxygen_bond_angstrom": 2.24, "share_of_its_oxygens_on_Si": 0.29, "share_of_its_oxygens_on_Hf": 0.58}}, "Si_O_Si_bridges": 44, "oxygens_on_one_Si": 8, "O_O_bonds": 0}, "structure_from_the_learned_potentials": {"cell_angstrom": [10.5, 10.5, 29.0], "elements": "O O O O O O O O O Si O O Si Si O Si Si Si O O O O O O O Si O O O O O Si O O O O O O O O O O Si Si Si O Si O O O Si O O O Si Si O O Si Si Si O Si O Si Si O O Si O Si Si O Hf O O O O O O O Hf Hf O O O Hf Hf O Hf O O O Hf Hf O Hf O O O Hf O O O O O O Hf O O O O Hf O O Hf O Hf Hf O O O O Hf O Hf O O O O O Hf O Hf Hf O Hf Hf O Hf O Hf O O O O O O O Tm O Tm O Tm Tm O Tm O O O Tm Tm Tm O", "tags": "10010001001010111010110111011000110111100011001000000010111011111011000022212112122111212112221111111212121121222111112212211211122222122122212211111111111111111111", "positions_angstrom": [[2.381, 2.84, 10.035], [7.977, 2.748, 6.873], [0.426, 9.484, 7.456], [1.83, 4.501, 12.118], [2.584, 2.646, 5.746], [4.185, 0.449, 6.207], [9.515, 9.741, 5.269], [1.65, 5.882, 9.898], [2.039, 4.202, 7.772], [7.746, 1.691, 8.069], [0.357, 9.679, 11.947], [6.371, 1.012, 7.612], [2.881, 1.378, 9.469], [0.568, 9.525, 5.829], [9.378, 0.892, 15.156], [5.476, 5.604, 9.516], [1.473, 5.947, 11.499], [9.56, 9.828, 8.243], [6.299, 9.863, 10.282], [1.297, 8.131, 5.332], [8.665, 6.148, 10.072], [4.513, 1.26, 9.672], [8.597, 4.931, 5.632], [8.697, 8.15, 11.863], [7.231, 1.859, 9.667], [2.182, 2.986, 11.659], [0.085, 3.268, 6.244], [7.672, 5.856, 12.417], [6.017, 7.165, 9.518], [8.351, 9.051, 7.488], [9.152, 0.88, 8.073], [5.559, 10.349, 6.865], [3.445, 2.417, 12.4], [10.443, 3.642, 15.455], [2.138, 6.81, 7.508], [2.235, 0.333, 10.593], [9.544, 9.451, 9.785], [5.937, 1.248, 12.043], [10.428, 6.19, 11.993], [9.245, 4.48, 8.216], [2.243, 1.184, 7.898], [7.773, 6.522, 7.583], [8.879, 6.587, 11.6], [3.935, 7.93, 12.005], [9.147, 3.828, 6.707], [1.614, 5.299, 5.449], [6.04, 5.692, 12.419], [8.038, 7.598, 5.246], [1.598, 0.23, 5.496], [6.657, 4.666, 8.843], [1.607, 3.85, 6.254], [4.051, 5.562, 8.766], [10.165, 6.702, 6.612], [6.602, 9.758, 5.725], [6.008, 1.003, 10.421], [1.216, 6.734, 6.172], [0.875, 2.009, 12.082], [5.237, 7.098, 12.527], [5.427, 8.697, 9.561], [2.69, 1.112, 6.329], [6.28, 4.231, 15.102], [2.509, 7.059, 12.148], [9.331, 9.566, 11.39], [4.08, 8.436, 10.47], [1.367, 0.42, 12.0], [8.066, 5.465, 8.763], [5.428, 5.057, 11.048], [8.53, 0.254, 12.048], [8.619, 6.443, 6.21], [5.19, 9.317, 8.097], [2.451, 5.576, 8.52], [8.099, 9.102, 5.876], [5.596, 4.015, 21.936], [4.126, 7.516, 23.324], [2.831, 2.269, 23.699], [1.485, 5.662, 20.093], [5.273, 9.265, 23.749], [10.068, 8.513, 19.727], [6.801, 2.429, 20.063], [8.126, 4.017, 21.746], [9.59, 10.425, 17.939], [6.713, 5.765, 22.227], [1.462, 2.268, 22.224], [1.362, 2.512, 20.033], [7.648, 7.813, 18.746], [3.788, 9.119, 13.06], [1.463, 9.267, 22.222], [3.72, 6.111, 17.01], [0.024, 2.265, 23.75], [2.818, 9.322, 17.769], [1.704, 10.109, 19.181], [2.832, 9.27, 23.696], [2.83, 5.771, 23.698], [4.126, 0.515, 23.326], [8.664, 3.916, 19.676], [6.909, 2.718, 14.909], [2.63, 4.077, 19.604], [1.468, 9.719, 16.184], [4.096, 2.66, 19.436], [7.518, 4.214, 18.038], [5.994, 9.182, 16.297], [2.876, 7.517, 21.739], [5.661, 6.921, 17.472], [5.271, 5.765, 23.749], [5.979, 10.399, 14.741], [8.081, 5.768, 23.703], [2.714, 4.288, 17.518], [5.416, 0.658, 19.016], [0.346, 4.018, 21.937], [2.289, 7.309, 18.01], [0.347, 7.518, 21.936], [0.024, 9.267, 23.749], [9.377, 7.517, 23.329], [9.523, 2.575, 18.506], [6.679, 5.584, 20.094], [5.732, 3.908, 19.082], [4.282, 5.452, 19.133], [3.766, 2.522, 16.908], [4.125, 4.014, 23.327], [8.126, 0.517, 21.745], [4.017, 0.52, 17.55], [8.082, 2.269, 23.704], [8.128, 7.516, 21.745], [0.412, 6.949, 18.951], [9.472, 5.581, 19.189], [6.714, 2.267, 22.229], [4.506, 8.995, 18.953], [3.349, 1.971, 15.111], [7.732, 8.298, 15.974], [2.876, 0.517, 21.74], [5.598, 0.517, 21.937], [9.379, 0.516, 23.328], [0.347, 0.517, 21.933], [1.461, 5.768, 22.223], [5.788, 7.483, 19.482], [5.273, 2.266, 23.754], [6.714, 9.266, 22.226], [0.627, 1.198, 18.662], [5.6, 7.516, 21.936], [9.376, 4.016, 23.331], [8.082, 9.269, 23.702], [8.448, 9.508, 19.303], [2.874, 4.017, 21.743], [0.023, 5.767, 23.752], [6.558, 9.469, 20.184], [5.701, 4.768, 13.684], [10.1, 6.872, 17.025], [1.66, 1.851, 17.161], [6.769, 10.335, 17.797], [7.928, 6.353, 17.229], [1.969, 0.247, 13.526], [8.656, 2.902, 16.365], [5.696, 2.332, 17.663], [9.777, 9.226, 15.914], [7.508, 0.981, 13.676], [4.994, 4.397, 16.174], [1.06, 1.69, 15.084], [0.244, 7.821, 14.564], [4.024, 8.446, 16.128], [7.64, 5.002, 15.584], [2.281, 8.468, 14.588], [0.453, 5.836, 15.331], [4.205, 0.812, 13.463], [2.487, 6.303, 15.403]]}, "structure_after_r2SCAN": {"cell_angstrom": [10.5, 10.5, 29.0], "elements": "O O O O O O O O O Si O O Si Si O Si Si Si O O O O O O O Si O O O O O Si O O O O O O O O O O Si Si Si O Si O O O Si O O O Si Si O O Si Si Si O Si O Si Si O O Si O Si Si O Hf O O O O O O O Hf Hf O O O Hf Hf O Hf O O O Hf Hf O Hf O O O Hf O O O O O O Hf O O O O Hf O O Hf O Hf Hf O O O O Hf O Hf O O O O O Hf O Hf Hf O Hf Hf O Hf O Hf O O O O O O O Tm O Tm O Tm Tm O Tm O O O Tm Tm Tm O", "tags": "10010001001010111010110111011000110111100011001000000010111011111011000022212112122111212112221111111212121121222111112212211211122222122122212211111111111111111111", "positions_angstrom": [[2.358, 2.876, 9.977], [7.977, 2.748, 6.873], [0.426, 9.484, 7.456], [1.834, 4.536, 12.098], [2.584, 2.646, 5.746], [4.185, 0.449, 6.207], [9.515, 9.741, 5.269], [1.619, 5.885, 9.877], [2.039, 4.202, 7.772], [7.746, 1.691, 8.069], [0.352, 9.734, 11.906], [6.371, 1.012, 7.612], [2.888, 1.416, 9.441], [0.568, 9.525, 5.829], [9.343, 1.042, 14.98], [5.479, 5.618, 9.496], [1.462, 5.975, 11.475], [9.56, 9.828, 8.243], [6.278, 9.878, 10.277], [1.297, 8.131, 5.332], [8.681, 6.144, 10.065], [4.515, 1.291, 9.627], [8.597, 4.931, 5.632], [8.702, 8.162, 11.844], [7.233, 1.88, 9.65], [2.188, 3.036, 11.599], [0.085, 3.268, 6.244], [7.64, 5.881, 12.383], [6.043, 7.17, 9.504], [8.351, 9.051, 7.488], [9.152, 0.88, 8.073], [5.559, 10.349, 6.865], [3.478, 2.479, 12.28], [10.403, 3.754, 15.244], [2.138, 6.81, 7.508], [2.226, 0.365, 10.537], [9.551, 9.418, 9.769], [5.929, 1.31, 11.984], [10.417, 6.188, 12.007], [9.245, 4.48, 8.216], [2.243, 1.184, 7.898], [7.773, 6.522, 7.583], [8.867, 6.598, 11.588], [3.918, 7.972, 11.906], [9.147, 3.828, 6.707], [1.614, 5.299, 5.449], [6.006, 5.754, 12.364], [8.038, 7.598, 5.246], [1.598, 0.23, 5.496], [6.657, 4.666, 8.843], [1.607, 3.85, 6.254], [4.051, 5.562, 8.766], [10.165, 6.702, 6.612], [6.602, 9.758, 5.725], [5.999, 1.024, 10.382], [1.216, 6.734, 6.172], [0.878, 2.064, 12.039], [5.238, 7.18, 12.437], [5.438, 8.696, 9.545], [2.69, 1.112, 6.329], [6.26, 4.339, 14.998], [2.494, 7.106, 12.089], [9.327, 9.576, 11.365], [4.043, 8.415, 10.357], [1.363, 0.473, 11.929], [8.066, 5.465, 8.763], [5.396, 5.078, 11.021], [8.507, 0.271, 11.969], [8.619, 6.443, 6.21], [5.19, 9.317, 8.097], [2.451, 5.576, 8.52], [8.099, 9.102, 5.876], [5.57, 4.248, 21.659], [4.101, 7.748, 23.046], [2.805, 2.502, 23.422], [1.432, 5.884, 19.831], [5.247, 9.498, 23.472], [10.004, 8.693, 19.439], [6.756, 2.664, 19.797], [8.1, 4.25, 21.469], [9.556, 10.624, 17.704], [6.687, 5.998, 21.95], [1.436, 2.501, 21.947], [1.35, 2.733, 19.776], [7.589, 8.016, 18.479], [3.782, 9.211, 12.89], [1.438, 9.5, 21.944], [3.672, 6.335, 16.777], [-0.002, 2.498, 23.473], [2.772, 9.523, 17.537], [1.664, 10.255, 18.989], [2.806, 9.503, 23.419], [2.804, 6.004, 23.42], [4.1, 0.748, 23.049], [8.619, 4.118, 19.429], [6.856, 2.82, 14.787], [2.583, 4.314, 19.338], [1.419, 9.87, 15.98], [4.058, 2.916, 19.123], [7.503, 4.36, 17.771], [5.978, 9.231, 16.162], [2.851, 7.75, 21.462], [5.666, 7.097, 17.171], [5.245, 5.998, 23.472], [5.933, 10.476, 14.616], [8.055, 6.001, 23.426], [2.634, 4.505, 17.273], [5.43, 0.873, 18.746], [0.32, 4.251, 21.66], [2.244, 7.507, 17.774], [0.322, 7.75, 21.659], [-0.001, 9.5, 23.472], [9.351, 7.75, 23.052], [9.494, 2.743, 18.321], [6.677, 5.765, 19.797], [5.702, 4.126, 18.761], [4.254, 5.701, 18.871], [3.714, 2.715, 16.723], [4.099, 4.247, 23.05], [8.101, 0.75, 21.467], [3.953, 0.722, 17.377], [8.057, 2.502, 23.427], [8.102, 7.749, 21.468], [0.374, 7.151, 18.676], [9.424, 5.768, 18.849], [6.688, 2.5, 21.952], [4.524, 9.132, 18.596], [3.3, 2.128, 14.947], [7.724, 8.421, 15.746], [2.85, 0.75, 21.463], [5.572, 0.75, 21.66], [9.353, 0.748, 23.05], [0.322, 0.75, 21.656], [1.436, 6.001, 21.946], [5.749, 7.655, 19.221], [5.247, 2.499, 23.476], [6.688, 9.499, 21.949], [0.593, 1.361, 18.48], [5.574, 7.749, 21.659], [9.35, 4.249, 23.053], [8.056, 9.502, 23.425], [8.388, 9.708, 19.048], [2.848, 4.25, 21.465], [-0.002, 6.0, 23.474], [6.507, 9.686, 19.92], [5.588, 4.866, 13.624], [10.083, 7.096, 16.753], [1.609, 2.005, 16.979], [6.772, 10.503, 17.547], [7.942, 6.493, 17.022], [1.987, 0.317, 13.434], [8.655, 2.994, 16.186], [5.693, 2.459, 17.413], [9.759, 9.334, 15.714], [7.49, 1.057, 13.594], [5.008, 4.54, 16.109], [1.034, 1.824, 14.892], [0.207, 7.967, 14.342], [3.952, 8.58, 15.91], [7.638, 5.123, 15.37], [2.245, 8.598, 14.39], [0.407, 5.965, 15.054], [4.207, 0.879, 13.387], [2.435, 6.438, 15.171]]}, "notes_on_the_results": {"known_limit": "Where our DFT code holds a lanthanide's 4f shell in the core, it uses pslibrary's PAW files with an added f projector. That projector was set by agreement with VASP, so a repeat in VASP isn't wholly independent. "}, "run_times": ["melt and quench of 2 cells with the learned potential PET-MAD, 64 runs (164 atoms): 2,026 to 4,630 s each on 4 vCPUs (AMD EPYC, Intel Xeon).", "r²SCAN relaxation in our DFT code, 127 runs (164 atoms): 117 to 1,345 s each on 16 vCPUs (AMD EPYC, Intel Xeon).", "HSE06 single point in our DFT code, 4 runs (164 atoms): 503 to 930 s each on 16 vCPUs (AMD EPYC, Intel Xeon)."]}